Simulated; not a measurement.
{"material": "amorphous Sn₀.₈Al₀.₂O₁.₉ on 4H-SiC", "family": "amorphous insulators on GaN and silicon carbide", "design": {"channel": "4H-SiC", "host": "Sn", "guest": "Al", "share": 0.2, "nitrogen": 0}, "what": "one periodic stack of amorphous Sn₀.₈Al₀.₂O₁.₉ and 4H-SiC(0001), with two interfaces", "formula": "Al8Sn32C120H24O88Si120", "method": "Quenched from the melt with the learned potential PET-MAD, and partly relaxed in r²SCAN with the channel's inner planes held. The barriers use this stack's line-up, HSE06 edges for the channel, and dielectric-dependent PBE0 edges for the vibrating glass. The channel is two mirrored halves, whose backs are capped with hydrogen and face each other across a gap.", "check_against_measurements": {"summary": "Barriers for holes were compared with 18 photoemission values from three groups, mostly of simple oxides on GaN. A change of insulator within one group's values was 0.63 eV off, against 1.03 eV for predicting no change, but among the metal oxides alone it was hardly better than predicting no change. Barriers for electrons failed the same check (1.6 eV off, no better than no change), and oxynitrides, the interface's own dipole and the other properties are unchecked.", "properties": {"barrier for holes": {"bar": "missed, with an error in a change of 0.63 eV, where 0.5 was allowed and predicting no change gives 1.03", "least_change_taken_as_resolved": "0.65 eV"}}, "failed": {"barrier for electrons": "an error in a change of 1.63 eV, against a bar of 0.50 and 1.60 for predicting no change"}}, "known_limit": "Against 12 measured cases on GaN and SiC, ten of this method's conduction edges were within about 0.8 eV, as often high as low. MgO's was about 3 eV too low, and that of an oxide of Al and Ti 1.5 eV too high. So a change in the barrier for electrons between insulators was no better than predicting none.", "caveats": ["By our own rule, a cell is partly crystallised if its cations' strongest Bragg peak is over half a perfect crystal's. Glassy ones have 0.15 to 0.4 of it, and some lie between.", "The hybrid's gaps of these glasses can miss those of real films by about 2 eV either way. Silica's is 9.9 eV against a measured 8.9 (Afanas'ev and Stesmans, 2000), and MgO's barriers on GaN are 2.3 eV for holes and 0.1 for electrons, against a measured 1.2 and 2.8 (Supardan and colleagues, 2019)."], "quench_ps": 14.1, "partly_crystallised": false, "strongest_bragg_peak_of_the_cations": 0.231, "barriers_ev": {"electrons": -2.088, "holes": 2.404}, "r2scan_gap_at_one_k_point_ev": 0.657, "largest_force_left_ev_angstrom": 0.1, "structure_from_learned_potential": {"lattice_angstrom": [[9.228, 5.328, 0.0], [-9.228, 5.328, 0.0], [0.0, 0.0, 46.154]], "sites_fractional": [["Si", 0.0018, 0.5106, 0.5955], ["Si", 0.1704, 0.8425, 0.5941], ["Si", 0.0024, 0.011, 0.5943], ["Si", 0.1724, 0.3454, 0.5937], ["Si", 0.3368, 0.6756, 0.5942], ["Si", 0.3357, 0.1732, 0.5941], ["Si", 0.5034, 0.509, 0.5943], ["Si", 0.6731, 0.8433, 0.5958], ["Si", 0.502, 0.0085, 0.5956], ["Si", 0.6687, 0.3401, 0.5953], ["Si", 0.8348, 0.6769, 0.593], ["Si", 0.8348, 0.1722, 0.5943], ["C", 0.1691, 0.6747, 0.5807], ["C", 0.3356, 0.0068, 0.5805], ["C", 0.1699, 0.1755, 0.5805], ["C", 0.3369, 0.5091, 0.5798], ["C", 0.5042, 0.8418, 0.5814], ["C", 0.5017, 0.3395, 0.5809], ["C", 0.6683, 0.6747, 0.5801], ["C", 0.8367, 0.0067, 0.5799], ["C", 0.6681, 0.173, 0.5808], ["C", 0.8347, 0.507, 0.5807], ["C", 0.0047, 0.8437, 0.5803], ["C", 0.0028, 0.3426, 0.5814], ["Si", 0.1669, 0.6679, 0.5397], ["Si", 0.3337, 0.0009, 0.5396], ["Si", 0.167, 0.168, 0.5395], ["Si", 0.334, 0.5016, 0.5393], ["Si", 0.5011, 0.835, 0.5402], ["Si", 0.5004, 0.3343, 0.5398], ["Si", 0.6666, 0.6681, 0.5396], ["Si", 0.8336, 0.0006, 0.5395], ["Si", 0.6666, 0.1675, 0.5399], ["Si", 0.8333, 0.5006, 0.5398], ["Si", 0.0009, 0.8353, 0.5395], ["Si", 0.0004, 0.3352, 0.54], ["C", 0.1667, 0.5, 0.5257], ["C", 0.3333, 0.8333, 0.5257], ["C", 0.1667, 1.0, 0.5257], ["C", 0.3333, 0.3333, 0.5257], ["C", 0.5, 0.6667, 0.5257], ["C", 0.5, 0.1667, 0.5257], ["C", 0.6667, 0.5, 0.5257], ["C", 0.8333, 0.8333, 0.5257], ["C", 0.6667, 1.0, 0.5257], ["C", 0.8333, 0.3333, 0.5257], ["C", 0.0, 0.6667, 0.5257], ["C", 0.0, 0.1667, 0.5257], ["Si", 0.1667, 0.5, 0.4847], ["Si", 0.3333, 0.8333, 0.4847], ["Si", 0.1667, 1.0, 0.4847], ["Si", 0.3333, 0.3333, 0.4847], ["Si", 0.5, 0.6667, 0.4847], ["Si", 0.5, 0.1667, 0.4847], ["Si", 0.6667, 0.5, 0.4847], ["Si", 0.8333, 0.8333, 0.4847], ["Si", 0.6667, 1.0, 0.4847], ["Si", 0.8333, 0.3333, 0.4847], ["Si", 0.0, 0.6667, 0.4847], ["Si", 0.0, 0.1667, 0.4847], ["C", 0.1667, 0.6667, 0.471], ["C", 0.3333, 0.0, 0.471], ["C", 0.1667, 0.1667, 0.471], ["C", 0.3333, 0.5, 0.471], ["C", 0.5, 0.8333, 0.471], ["C", 0.5, 0.3333, 0.471], ["C", 0.6667, 0.6667, 0.471], ["C", 0.8333, 0.0, 0.471], ["C", 0.6667, 0.1667, 0.471], ["C", 0.8333, 0.5, 0.471], ["C", 0.0, 0.8333, 0.471], ["C", 0.0, 0.3333, 0.471], ["Si", 0.1667, 0.6667, 0.4301], ["Si", 0.3333, 0.0, 0.4301], ["Si", 0.1667, 0.1667, 0.4301], ["Si", 0.3333, 0.5, 0.4301], ["Si", 0.5, 0.8333, 0.4301], ["Si", 0.5, 0.3333, 0.4301], ["Si", 0.6667, 0.6667, 0.4301], ["Si", 0.8333, 0.0, 0.4301], ["Si", 0.6667, 0.1667, 0.4301], ["Si", 0.8333, 0.5, 0.4301], ["Si", 0.0, 0.8333, 0.4301], ["Si", 0.0, 0.3333, 0.4301], ["C", 1.0, 0.5, 0.4166], ["C", 0.1667, 0.8333, 0.4166], ["C", 0.0, 0.0, 0.4166], ["C", 0.1667, 0.3333, 0.4166], ["C", 0.3333, 0.6667, 0.4166], ["C", 0.3333, 0.1667, 0.4166], ["C", 0.5, 0.5, 0.4166], ["C", 0.6667, 0.8333, 0.4166], ["C", 0.5, 1.0, 0.4166], ["C", 0.6667, 0.3333, 0.4166], ["C", 0.8333, 0.6667, 0.4166], ["C", 0.8333, 0.1667, 0.4166], ["Si", 1.0, 0.5, 0.3755], ["Si", 0.1667, 0.8333, 0.3755], ["Si", 0.0, 0.0, 0.3755], ["Si", 0.1667, 0.3333, 0.3755], ["Si", 0.3333, 0.6667, 0.3755], ["Si", 0.3333, 0.1667, 0.3755], ["Si", 0.5, 0.5, 0.3755], ["Si", 0.6667, 0.8333, 0.3755], ["Si", 0.5, 1.0, 0.3755], ["Si", 0.6667, 0.3333, 0.3755], ["Si", 0.8333, 0.6667, 0.3755], ["Si", 0.8333, 0.1667, 0.3755], ["C", 0.1667, 0.6667, 0.3619], ["C", 0.3333, 0.0, 0.3619], ["C", 0.1667, 0.1667, 0.3619], ["C", 0.3333, 0.5, 0.3619], ["C", 0.5, 0.8333, 0.3619], ["C", 0.5, 0.3333, 0.3619], ["C", 0.6667, 0.6667, 0.3619], ["C", 0.8333, 0.0, 0.3619], ["C", 0.6667, 0.1667, 0.3619], ["C", 0.8333, 0.5, 0.3619], ["C", 0.0, 0.8333, 0.3619], ["C", 0.0, 0.3333, 0.3619], ["H", 0.1667, 0.6667, 0.3387], ["H", 0.3333, 0.0, 0.3387], ["H", 0.1667, 0.1667, 0.3387], ["H", 0.3333, 0.5, 0.3387], ["H", 0.5, 0.8333, 0.3387], ["H", 0.5, 0.3333, 0.3387], ["H", 0.6667, 0.6667, 0.3387], ["H", 0.8333, 0.0, 0.3387], ["H", 0.6667, 0.1667, 0.3387], ["H", 0.8333, 0.5, 0.3387], ["H", 0.0, 0.8333, 0.3387], ["H", 0.0, 0.3333, 0.3387], ["Si", 0.9957, 0.495, 0.9993], ["Si", 0.1631, 0.8323, 0.9992], ["Si", 0.9942, 0.9937, 0.9996], ["Si", 0.1653, 0.3274, 0.9989], ["Si", 0.3296, 0.6599, 0.0004], ["Si", 0.3318, 0.1625, 0.9995], ["Si", 0.4973, 0.4947, 0.0008], ["Si", 0.6658, 0.8334, 0.0003], ["Si", 0.4925, 0.9907, 0.9987], ["Si", 0.6663, 0.329, 0.9996], ["Si", 0.829, 0.661, 1.0], ["Si", 0.8303, 0.161, 0.0005], ["C", 0.1632, 0.6643, 0.0127], ["C", 0.3308, 0.9962, 0.0132], ["C", 0.1638, 0.1608, 0.013], ["C", 0.3299, 0.4939, 0.0139], ["C", 0.4971, 0.829, 0.0137], ["C", 0.4988, 0.3284, 0.0136], ["C", 0.6642, 0.6644, 0.0134], ["C", 0.8319, 0.9969, 0.0143], ["C", 0.6614, 0.1597, 0.0129], ["C", 0.8308, 0.4966, 0.0139], ["C", 0.996, 0.8286, 0.0132], ["C", 0.9988, 0.3296, 0.0131], ["Si", 0.1658, 0.6664, 0.054], ["Si", 0.3331, 0.9995, 0.0542], ["Si", 0.1661, 0.1657, 0.0541], ["Si", 0.3324, 0.4987, 0.0545], ["Si", 0.4997, 0.833, 0.0544], ["Si", 0.4998, 0.3322, 0.0544], ["Si", 0.6663, 0.6664, 0.0544], ["Si", 0.8333, 0.9996, 0.0547], ["Si", 0.6653, 0.1652, 0.0541], ["Si", 0.833, 0.4995, 0.0544], ["Si", 0.9994, 0.8325, 0.0543], ["Si", 0.0001, 0.3329, 0.0541], ["C", 0.1667, 0.5, 0.0681], ["C", 0.3333, 0.8333, 0.0681], ["C", 0.1667, 1.0, 0.0681], ["C", 0.3333, 0.3333, 0.0681], ["C", 0.5, 0.6667, 0.0681], ["C", 0.5, 0.1667, 0.0681], ["C", 0.6667, 0.5, 0.0681], ["C", 0.8333, 0.8333, 0.0681], ["C", 0.6667, 1.0, 0.0681], ["C", 0.8333, 0.3333, 0.0681], ["C", 0.0, 0.6667, 0.0681], ["C", 0.0, 0.1667, 0.0681], ["Si", 0.1667, 0.5, 0.1091], ["Si", 0.3333, 0.8333, 0.1091], ["Si", 0.1667, 1.0, 0.1091], ["Si", 0.3333, 0.3333, 0.1091], ["Si", 0.5, 0.6667, 0.1091], ["Si", 0.5, 0.1667, 0.1091], ["Si", 0.6667, 0.5, 0.1091], ["Si", 0.8333, 0.8333, 0.1091], ["Si", 0.6667, 1.0, 0.1091], ["Si", 0.8333, 0.3333, 0.1091], ["Si", 0.0, 0.6667, 0.1091], ["Si", 0.0, 0.1667, 0.1091], ["C", 0.1667, 0.6667, 0.1228], ["C", 0.3333, 0.0, 0.1228], ["C", 0.1667, 0.1667, 0.1228], ["C", 0.3333, 0.5, 0.1228], ["C", 0.5, 0.8333, 0.1228], ["C", 0.5, 0.3333, 0.1228], ["C", 0.6667, 0.6667, 0.1228], ["C", 0.8333, 0.0, 0.1228], ["C", 0.6667, 0.1667, 0.1228], ["C", 0.8333, 0.5, 0.1228], ["C", 0.0, 0.8333, 0.1228], ["C", 0.0, 0.3333, 0.1228], ["Si", 0.1667, 0.6667, 0.1637], ["Si", 0.3333, 0.0, 0.1637], ["Si", 0.1667, 0.1667, 0.1637], ["Si", 0.3333, 0.5, 0.1637], ["Si", 0.5, 0.8333, 0.1637], ["Si", 0.5, 0.3333, 0.1637], ["Si", 0.6667, 0.6667, 0.1637], ["Si", 0.8333, 0.0, 0.1637], ["Si", 0.6667, 0.1667, 0.1637], ["Si", 0.8333, 0.5, 0.1637], ["Si", 0.0, 0.8333, 0.1637], ["Si", 0.0, 0.3333, 0.1637], ["C", 1.0, 0.5, 0.1772], ["C", 0.1667, 0.8333, 0.1772], ["C", 0.0, 0.0, 0.1772], ["C", 0.1667, 0.3333, 0.1772], ["C", 0.3333, 0.6667, 0.1772], ["C", 0.3333, 0.1667, 0.1772], ["C", 0.5, 0.5, 0.1772], ["C", 0.6667, 0.8333, 0.1772], ["C", 0.5, 1.0, 0.1772], ["C", 0.6667, 0.3333, 0.1772], ["C", 0.8333, 0.6667, 0.1772], ["C", 0.8333, 0.1667, 0.1772], ["Si", 1.0, 0.5, 0.2182], ["Si", 0.1667, 0.8333, 0.2182], ["Si", 0.0, 0.0, 0.2182], ["Si", 0.1667, 0.3333, 0.2182], ["Si", 0.3333, 0.6667, 0.2182], ["Si", 0.3333, 0.1667, 0.2182], ["Si", 0.5, 0.5, 0.2182], ["Si", 0.6667, 0.8333, 0.2182], ["Si", 0.5, 1.0, 0.2182], ["Si", 0.6667, 0.3333, 0.2182], ["Si", 0.8333, 0.6667, 0.2182], ["Si", 0.8333, 0.1667, 0.2182], ["C", 0.1667, 0.6667, 0.2319], ["C", 0.3333, 0.0, 0.2319], ["C", 0.1667, 0.1667, 0.2319], ["C", 0.3333, 0.5, 0.2319], ["C", 0.5, 0.8333, 0.2319], ["C", 0.5, 0.3333, 0.2319], ["C", 0.6667, 0.6667, 0.2319], ["C", 0.8333, 0.0, 0.2319], ["C", 0.6667, 0.1667, 0.2319], ["C", 0.8333, 0.5, 0.2319], ["C", 0.0, 0.8333, 0.2319], ["C", 0.0, 0.3333, 0.2319], ["H", 0.1667, 0.6667, 0.2551], ["H", 0.3333, 0.0, 0.2551], ["H", 0.1667, 0.1667, 0.2551], ["H", 0.3333, 0.5, 0.2551], ["H", 0.5, 0.8333, 0.2551], ["H", 0.5, 0.3333, 0.2551], ["H", 0.6667, 0.6667, 0.2551], ["H", 0.8333, 0.0, 0.2551], ["H", 0.6667, 0.1667, 0.2551], ["H", 0.8333, 0.5, 0.2551], ["H", 0.0, 0.8333, 0.2551], ["H", 0.0, 0.3333, 0.2551], ["Sn", 0.0681, 0.9535, 0.7147], ["O", 0.5332, 0.1434, 0.7495], ["Sn", 0.3481, 0.0032, 0.6596], ["O", 0.3281, 0.6521, 0.9656], ["O", 0.346, 0.8115, 0.911], ["O", 0.8431, 0.6993, 0.6277], ["O", 0.8972, 0.956, 0.9108], ["O", 0.8478, 0.2955, 0.6777], ["O", 0.6155, 0.9051, 0.7448], ["Sn", 0.5934, 0.0634, 0.8289], ["O", 0.7133, 0.682, 0.7292], ["O", 0.6937, 0.2361, 0.8583], ["O", 0.8851, 0.2378, 0.7421], ["Al", 0.8102, 0.0339, 0.9359], ["O", 0.6859, 0.9878, 0.6863], ["O", 0.7079, 0.7169, 0.853], ["Sn", 0.5503, 0.2729, 0.884], ["Sn", 0.9841, 0.683, 0.6515], ["Sn", 0.5969, 0.5637, 0.7643], ["O", 0.3312, 0.1558, 0.9638], ["O", 0.9082, 0.8468, 0.8089], ["Sn", 0.3491, 0.3081, 0.8236], ["O", 0.631, 0.7558, 0.7897], ["O", 0.7123, 0.2361, 0.8018], ["O", 0.0752, 0.7636, 0.9108], ["O", 0.3327, 0.6758, 0.6296], ["Sn", 0.6728, 0.7888, 0.8901], ["O", 0.4916, 0.4823, 0.9658], ["O", 0.0547, 0.8745, 0.8558], ["Sn", 0.3113, 0.964, 0.9319], ["O", 0.448, 0.3539, 0.9128], ["O", 0.3215, 0.4735, 0.8428], ["O", 0.5218, 0.6418, 0.9185], ["O", 0.8441, 0.194, 0.9146], ["Sn", 0.3361, 0.991, 0.7687], ["O", 0.3334, 0.3726, 0.6786], ["O", 0.6898, 0.8567, 0.6307], ["Sn", 0.6915, 0.3336, 0.6716], ["O", 0.4996, 0.4864, 0.8023], ["O", 0.6459, 0.9315, 0.9144], ["Al", 0.4599, 0.777, 0.7691], ["O", 0.1935, 0.3589, 0.6295], ["O", 0.1878, 0.6617, 0.8606], ["O", 0.0164, 0.7721, 0.7427], ["Sn", 0.0728, 0.0518, 0.8788], ["Sn", 0.828, 0.4184, 0.8286], ["O", 0.6696, 0.8516, 0.9648], ["O", 0.5043, 0.9617, 0.7889], ["O", 0.4654, 0.9611, 0.9629], ["O", 0.1782, 0.044, 0.9174], ["O", 0.6624, 0.343, 0.6301], ["Sn", 0.0038, 0.3476, 0.7045], ["Sn", 0.0367, 0.2058, 0.7654], ["Al", 0.0407, 0.625, 0.8849], ["Sn", 0.4801, 0.7849, 0.9394], ["O", 0.3438, 0.1254, 0.8036], ["Sn", 0.9611, 0.8243, 0.935], ["O", 0.9902, 0.3783, 0.8433], ["O", 0.0648, 0.767, 0.6909], ["O", 0.8223, 0.6594, 0.9639], ["Al", 0.8749, 0.723, 0.8426], ["O", 0.4861, 0.1831, 0.6839], ["O", 0.5032, 0.5162, 0.6293], ["Al", 0.7883, 0.9153, 0.8048], ["O", 0.2202, 0.5395, 0.692], ["O", 0.7811, 0.5425, 0.7632], ["O", 0.0083, 0.0273, 0.7482], ["Al", 0.4853, 0.2338, 0.7226], ["O", 0.17, 0.847, 0.6307], ["O", 0.1675, 0.3184, 0.9636], ["O", 0.0034, 0.5288, 0.6308], ["O", 0.1402, 0.2551, 0.9003], ["Al", 0.2303, 0.9781, 0.8314], ["Sn", 0.6763, 0.8293, 0.7092], ["Sn", 0.3775, 0.5562, 0.6546], ["O", 0.1914, 0.0436, 0.6783], ["O", 0.4922, 0.0163, 0.6306], ["Sn", 0.5147, 0.6616, 0.8285], ["O", 0.3093, 0.7935, 0.7504], ["Sn", 0.6244, 0.522, 0.9326], ["O", 0.5259, 0.3618, 0.8495], ["O", 0.8345, 0.169, 0.6288], ["O", 0.3874, 0.9575, 0.8484], ["Sn", 0.2069, 0.7141, 0.7114], ["O", 0.3233, 0.1611, 0.6301], ["O", 0.4883, 0.7523, 0.8664], ["O", 0.6777, 0.3351, 0.9645], ["O", 0.9889, 0.49, 0.9643], ["O", 0.4548, 0.3782, 0.7384], ["O", 0.6757, 0.9341, 0.8315], ["O", 0.1672, 0.3203, 0.7988], ["O", 0.8252, 0.1543, 0.9653], ["Sn", 0.6952, 0.1123, 0.7621], ["O", 0.892, 0.5795, 0.8622], ["Sn", 0.2617, 0.2573, 0.9344], ["O", 0.3554, 0.8629, 0.6865], ["Sn", 0.9667, 0.7059, 0.7849], ["O", 0.1549, 0.3486, 0.7333], ["O", 0.813, 0.5555, 0.6769], ["Sn", 0.8327, 0.0261, 0.6567], ["O", 0.7787, 0.6897, 0.9102], ["O", 0.437, 0.6144, 0.7506], ["O", 0.0163, 0.5426, 0.8006], ["O", 0.676, 0.3711, 0.715], ["O", 0.8036, 0.5849, 0.8147], ["Al", 0.3565, 0.8032, 0.8717], ["Sn", 0.8417, 0.3575, 0.9362], ["O", 0.7152, 0.4108, 0.9115], ["Sn", 0.843, 0.5806, 0.7207], ["O", 0.8452, 0.0799, 0.7868], ["Sn", 0.356, 0.4746, 0.7173], ["O", 0.9731, 0.9816, 0.964], ["O", 0.0081, 0.0347, 0.6304], ["O", 0.9401, 0.1046, 0.8599], ["O", 0.282, 0.0627, 0.7329], ["O", 0.1729, 0.8592, 0.7989], ["O", 0.0007, 0.4609, 0.9033], ["O", 0.8796, 0.8942, 0.6909], ["O", 0.4739, 0.0987, 0.9072], ["O", 0.0204, 0.1873, 0.6803], ["Sn", 0.9814, 0.2841, 0.8813], ["O", 0.5015, 0.649, 0.6908], ["Sn", 0.182, 0.1979, 0.6553], ["Sn", 0.174, 0.5152, 0.8206], ["O", 0.012, 0.5328, 0.7228], ["O", 0.1547, 0.8505, 0.9636], ["O", 0.2442, 0.1363, 0.8517], ["O", 0.3611, 0.6811, 0.8042]]}, "structure_after_r2scan": {"lattice_angstrom": [[9.228, 5.328, 0.0], [-9.228, 5.328, 0.0], [0.0, 0.0, 46.154]], "sites_fractional": [["Si", 0.002, 0.5068, 0.5949], ["Si", 0.1703, 0.839, 0.5936], ["Si", 0.0015, 0.0073, 0.5937], ["Si", 0.1726, 0.3413, 0.5936], ["Si", 0.3366, 0.6714, 0.5941], ["Si", 0.3359, 0.1693, 0.5937], ["Si", 0.504, 0.5064, 0.5939], ["Si", 0.6725, 0.8406, 0.5951], ["Si", 0.5023, 0.0048, 0.5947], ["Si", 0.6688, 0.3371, 0.5948], ["Si", 0.8346, 0.6736, 0.5932], ["Si", 0.8347, 0.171, 0.5931], ["C", 0.1693, 0.6717, 0.5807], ["C", 0.3357, 0.0036, 0.5803], ["C", 0.1698, 0.172, 0.5806], ["C", 0.3367, 0.5056, 0.5799], ["C", 0.5034, 0.8382, 0.5812], ["C", 0.5018, 0.3369, 0.581], ["C", 0.6688, 0.6724, 0.5802], ["C", 0.8364, 0.0049, 0.5797], ["C", 0.6678, 0.1707, 0.5804], ["C", 0.8348, 0.5044, 0.5807], ["C", 0.0041, 0.8404, 0.5805], ["C", 0.0038, 0.3399, 0.5812], ["Si", 0.167, 0.6674, 0.5396], ["Si", 0.3337, 0.0003, 0.5393], ["Si", 0.1671, 0.1675, 0.5394], ["Si", 0.3339, 0.501, 0.5393], ["Si", 0.5008, 0.8342, 0.5399], ["Si", 0.5004, 0.3338, 0.5397], ["Si", 0.6668, 0.6677, 0.5394], ["Si", 0.8336, 0.0003, 0.5392], ["Si", 0.6664, 0.1671, 0.5395], ["Si", 0.8333, 0.5003, 0.5397], ["Si", 0.0008, 0.8348, 0.5394], ["Si", 0.0008, 0.3349, 0.5397], ["C", 0.1667, 0.5, 0.5257], ["C", 0.3333, 0.8333, 0.5257], ["C", 0.1667, 1.0, 0.5257], ["C", 0.3333, 0.3333, 0.5257], ["C", 0.5, 0.6667, 0.5257], ["C", 0.5, 0.1667, 0.5257], ["C", 0.6667, 0.5, 0.5257], ["C", 0.8333, 0.8333, 0.5257], ["C", 0.6667, 1.0, 0.5257], ["C", 0.8333, 0.3333, 0.5257], ["C", 0.0, 0.6667, 0.5257], ["C", 0.0, 0.1667, 0.5257], ["Si", 0.1667, 0.5, 0.4847], ["Si", 0.3333, 0.8333, 0.4847], ["Si", 0.1667, 1.0, 0.4847], ["Si", 0.3333, 0.3333, 0.4847], ["Si", 0.5, 0.6667, 0.4847], ["Si", 0.5, 0.1667, 0.4847], ["Si", 0.6667, 0.5, 0.4847], ["Si", 0.8333, 0.8333, 0.4847], ["Si", 0.6667, 1.0, 0.4847], ["Si", 0.8333, 0.3333, 0.4847], ["Si", 0.0, 0.6667, 0.4847], ["Si", 0.0, 0.1667, 0.4847], ["C", 0.1667, 0.6667, 0.471], ["C", 0.3333, 0.0, 0.471], ["C", 0.1667, 0.1667, 0.471], ["C", 0.3333, 0.5, 0.471], ["C", 0.5, 0.8333, 0.471], ["C", 0.5, 0.3333, 0.471], ["C", 0.6667, 0.6667, 0.471], ["C", 0.8333, 0.0, 0.471], ["C", 0.6667, 0.1667, 0.471], ["C", 0.8333, 0.5, 0.471], ["C", 0.0, 0.8333, 0.471], ["C", 0.0, 0.3333, 0.471], ["Si", 0.1667, 0.6667, 0.4301], ["Si", 0.3333, 0.0, 0.4301], ["Si", 0.1667, 0.1667, 0.4301], ["Si", 0.3333, 0.5, 0.4301], ["Si", 0.5, 0.8333, 0.4301], ["Si", 0.5, 0.3333, 0.4301], ["Si", 0.6667, 0.6667, 0.4301], ["Si", 0.8333, 0.0, 0.4301], ["Si", 0.6667, 0.1667, 0.4301], ["Si", 0.8333, 0.5, 0.4301], ["Si", 0.0, 0.8333, 0.4301], ["Si", 0.0, 0.3333, 0.4301], ["C", 1.0, 0.5, 0.4166], ["C", 0.1667, 0.8333, 0.4166], ["C", 0.0, 0.0, 0.4166], ["C", 0.1667, 0.3333, 0.4166], ["C", 0.3333, 0.6667, 0.4166], ["C", 0.3333, 0.1667, 0.4166], ["C", 0.5, 0.5, 0.4166], ["C", 0.6667, 0.8333, 0.4166], ["C", 0.5, 1.0, 0.4166], ["C", 0.6667, 0.3333, 0.4166], ["C", 0.8333, 0.6667, 0.4166], ["C", 0.8333, 0.1667, 0.4166], ["Si", 1.0, 0.5, 0.3755], ["Si", 0.1667, 0.8333, 0.3755], ["Si", 0.0, 0.0, 0.3755], ["Si", 0.1667, 0.3333, 0.3755], ["Si", 0.3333, 0.6667, 0.3755], ["Si", 0.3333, 0.1667, 0.3755], ["Si", 0.5, 0.5, 0.3755], ["Si", 0.6667, 0.8333, 0.3755], ["Si", 0.5, 1.0, 0.3755], ["Si", 0.6667, 0.3333, 0.3755], ["Si", 0.8333, 0.6667, 0.3755], ["Si", 0.8333, 0.1667, 0.3755], ["C", 0.1667, 0.6667, 0.3619], ["C", 0.3333, 0.0, 0.3619], ["C", 0.1667, 0.1667, 0.3619], ["C", 0.3333, 0.5, 0.3619], ["C", 0.5, 0.8333, 0.3619], ["C", 0.5, 0.3333, 0.3619], ["C", 0.6667, 0.6667, 0.3619], ["C", 0.8333, 0.0, 0.3619], ["C", 0.6667, 0.1667, 0.3619], ["C", 0.8333, 0.5, 0.3619], ["C", 0.0, 0.8333, 0.3619], ["C", 0.0, 0.3333, 0.3619], ["H", 0.1667, 0.6667, 0.3387], ["H", 0.3333, 0.0, 0.3387], ["H", 0.1667, 0.1667, 0.3387], ["H", 0.3333, 0.5, 0.3387], ["H", 0.5, 0.8333, 0.3387], ["H", 0.5, 0.3333, 0.3387], ["H", 0.6667, 0.6667, 0.3387], ["H", 0.8333, 0.0, 0.3387], ["H", 0.6667, 0.1667, 0.3387], ["H", 0.8333, 0.5, 0.3387], ["H", 0.0, 0.8333, 0.3387], ["H", 0.0, 0.3333, 0.3387], ["Si", 0.9952, 0.4929, 0.999], ["Si", 0.1616, 0.8295, 0.9996], ["Si", 0.992, 0.9937, 0.9987], ["Si", 0.166, 0.3257, 0.998], ["Si", 0.33, 0.6588, 0.0], ["Si", 0.3314, 0.1604, 0.0002], ["Si", 0.4963, 0.4919, 0.0009], ["Si", 0.6649, 0.8306, 0.0012], ["Si", 0.4904, 0.9881, 0.9979], ["Si", 0.6645, 0.3306, 0.0], ["Si", 0.8296, 0.6604, 0.001], ["Si", 0.828, 0.1603, 0.0007], ["C", 0.1628, 0.6622, 0.0123], ["C", 0.3296, 0.9934, 0.0131], ["C", 0.1623, 0.1591, 0.0125], ["C", 0.3293, 0.4927, 0.0134], ["C", 0.4964, 0.8277, 0.0135], ["C", 0.4974, 0.3271, 0.0142], ["C", 0.6635, 0.6622, 0.0136], ["C", 0.8309, 0.9967, 0.0142], ["C", 0.6597, 0.1596, 0.0122], ["C", 0.8315, 0.4957, 0.0141], ["C", 0.9959, 0.8297, 0.0129], ["C", 0.9985, 0.3278, 0.0125], ["Si", 0.1657, 0.6658, 0.054], ["Si", 0.3331, 0.9988, 0.0543], ["Si", 0.1655, 0.1653, 0.054], ["Si", 0.3322, 0.4983, 0.0543], ["Si", 0.4993, 0.8327, 0.0544], ["Si", 0.4997, 0.3321, 0.0547], ["Si", 0.6658, 0.6657, 0.0547], ["Si", 0.8335, 0.9998, 0.0548], ["Si", 0.6646, 0.165, 0.054], ["Si", 0.8331, 0.4993, 0.0546], ["Si", 0.9995, 0.8332, 0.0544], ["Si", 0.0003, 0.3326, 0.054], ["C", 0.1667, 0.5, 0.0681], ["C", 0.3333, 0.8333, 0.0681], ["C", 0.1667, 1.0, 0.0681], ["C", 0.3333, 0.3333, 0.0681], ["C", 0.5, 0.6667, 0.0681], ["C", 0.5, 0.1667, 0.0681], ["C", 0.6667, 0.5, 0.0681], ["C", 0.8333, 0.8333, 0.0681], ["C", 0.6667, 1.0, 0.0681], ["C", 0.8333, 0.3333, 0.0681], ["C", 0.0, 0.6667, 0.0681], ["C", 0.0, 0.1667, 0.0681], ["Si", 0.1667, 0.5, 0.1091], ["Si", 0.3333, 0.8333, 0.1091], ["Si", 0.1667, 1.0, 0.1091], ["Si", 0.3333, 0.3333, 0.1091], ["Si", 0.5, 0.6667, 0.1091], ["Si", 0.5, 0.1667, 0.1091], ["Si", 0.6667, 0.5, 0.1091], ["Si", 0.8333, 0.8333, 0.1091], ["Si", 0.6667, 1.0, 0.1091], ["Si", 0.8333, 0.3333, 0.1091], ["Si", 0.0, 0.6667, 0.1091], ["Si", 0.0, 0.1667, 0.1091], ["C", 0.1667, 0.6667, 0.1228], ["C", 0.3333, 0.0, 0.1228], ["C", 0.1667, 0.1667, 0.1228], ["C", 0.3333, 0.5, 0.1228], ["C", 0.5, 0.8333, 0.1228], ["C", 0.5, 0.3333, 0.1228], ["C", 0.6667, 0.6667, 0.1228], ["C", 0.8333, 0.0, 0.1228], ["C", 0.6667, 0.1667, 0.1228], ["C", 0.8333, 0.5, 0.1228], ["C", 0.0, 0.8333, 0.1228], ["C", 0.0, 0.3333, 0.1228], ["Si", 0.1667, 0.6667, 0.1637], ["Si", 0.3333, 0.0, 0.1637], ["Si", 0.1667, 0.1667, 0.1637], ["Si", 0.3333, 0.5, 0.1637], ["Si", 0.5, 0.8333, 0.1637], ["Si", 0.5, 0.3333, 0.1637], ["Si", 0.6667, 0.6667, 0.1637], ["Si", 0.8333, 0.0, 0.1637], ["Si", 0.6667, 0.1667, 0.1637], ["Si", 0.8333, 0.5, 0.1637], ["Si", 0.0, 0.8333, 0.1637], ["Si", 0.0, 0.3333, 0.1637], ["C", 1.0, 0.5, 0.1772], ["C", 0.1667, 0.8333, 0.1772], ["C", 0.0, 0.0, 0.1772], ["C", 0.1667, 0.3333, 0.1772], ["C", 0.3333, 0.6667, 0.1772], ["C", 0.3333, 0.1667, 0.1772], ["C", 0.5, 0.5, 0.1772], ["C", 0.6667, 0.8333, 0.1772], ["C", 0.5, 1.0, 0.1772], ["C", 0.6667, 0.3333, 0.1772], ["C", 0.8333, 0.6667, 0.1772], ["C", 0.8333, 0.1667, 0.1772], ["Si", 1.0, 0.5, 0.2182], ["Si", 0.1667, 0.8333, 0.2182], ["Si", 0.0, 0.0, 0.2182], ["Si", 0.1667, 0.3333, 0.2182], ["Si", 0.3333, 0.6667, 0.2182], ["Si", 0.3333, 0.1667, 0.2182], ["Si", 0.5, 0.5, 0.2182], ["Si", 0.6667, 0.8333, 0.2182], ["Si", 0.5, 1.0, 0.2182], ["Si", 0.6667, 0.3333, 0.2182], ["Si", 0.8333, 0.6667, 0.2182], ["Si", 0.8333, 0.1667, 0.2182], ["C", 0.1667, 0.6667, 0.2319], ["C", 0.3333, 0.0, 0.2319], ["C", 0.1667, 0.1667, 0.2319], ["C", 0.3333, 0.5, 0.2319], ["C", 0.5, 0.8333, 0.2319], ["C", 0.5, 0.3333, 0.2319], ["C", 0.6667, 0.6667, 0.2319], ["C", 0.8333, 0.0, 0.2319], ["C", 0.6667, 0.1667, 0.2319], ["C", 0.8333, 0.5, 0.2319], ["C", 0.0, 0.8333, 0.2319], ["C", 0.0, 0.3333, 0.2319], ["H", 0.1667, 0.6667, 0.2551], ["H", 0.3333, 0.0, 0.2551], ["H", 0.1667, 0.1667, 0.2551], ["H", 0.3333, 0.5, 0.2551], ["H", 0.5, 0.8333, 0.2551], ["H", 0.5, 0.3333, 0.2551], ["H", 0.6667, 0.6667, 0.2551], ["H", 0.8333, 0.0, 0.2551], ["H", 0.6667, 0.1667, 0.2551], ["H", 0.8333, 0.5, 0.2551], ["H", 0.0, 0.8333, 0.2551], ["H", 0.0, 0.3333, 0.2551], ["Sn", 0.0807, 0.9326, 0.7153], ["O", 0.546, 0.1193, 0.7491], ["Sn", 0.3496, 0.9904, 0.6587], ["O", 0.3313, 0.6514, 0.9649], ["O", 0.3596, 0.7832, 0.91], ["O", 0.8426, 0.6926, 0.6282], ["O", 0.9079, 0.9171, 0.9081], ["O", 0.8434, 0.2668, 0.6787], ["O", 0.6262, 0.8759, 0.7446], ["Sn", 0.6076, 0.0358, 0.8287], ["O", 0.7128, 0.6486, 0.7285], ["O", 0.7029, 0.2067, 0.858], ["O", 0.8932, 0.2149, 0.7417], ["Al", 0.8222, 0.007, 0.9394], ["O", 0.6945, 0.9659, 0.687], ["O", 0.7227, 0.6883, 0.8534], ["Sn", 0.5616, 0.2467, 0.8851], ["Sn", 0.9852, 0.6751, 0.651], ["Sn", 0.6026, 0.5335, 0.764], ["O", 0.3345, 0.151, 0.9649], ["O", 0.9195, 0.8157, 0.8087], ["Sn", 0.3665, 0.2806, 0.8246], ["O", 0.6434, 0.7261, 0.79], ["O", 0.727, 0.2086, 0.8017], ["O", 0.0944, 0.7439, 0.9108], ["O", 0.3325, 0.667, 0.6298], ["Sn", 0.6888, 0.756, 0.8915], ["O", 0.4943, 0.4769, 0.9658], ["O", 0.0709, 0.8472, 0.8552], ["Sn", 0.3103, 0.9279, 0.9302], ["O", 0.4666, 0.3306, 0.9146], ["O", 0.3345, 0.4439, 0.8426], ["O", 0.5355, 0.6171, 0.9191], ["O", 0.8745, 0.166, 0.9153], ["Sn", 0.3488, 0.9648, 0.7683], ["O", 0.3368, 0.3565, 0.6776], ["O", 0.6896, 0.8549, 0.6301], ["Sn", 0.6973, 0.319, 0.6705], ["O", 0.5114, 0.4556, 0.8023], ["O", 0.6657, 0.9069, 0.9144], ["Al", 0.4686, 0.749, 0.7688], ["O", 0.1941, 0.3495, 0.6299], ["O", 0.203, 0.6336, 0.8602], ["O", 0.0212, 0.7475, 0.7432], ["Sn", 0.0909, 0.0243, 0.8791], ["Sn", 0.8414, 0.3889, 0.8294], ["O", 0.6739, 0.8471, 0.9655], ["O", 0.516, 0.9339, 0.7884], ["O", 0.4649, 0.9551, 0.9619], ["O", 0.186, 0.022, 0.9186], ["O", 0.6631, 0.3376, 0.6299], ["Sn", 0.0086, 0.3293, 0.7041], ["Sn", 0.0475, 0.1885, 0.7648], ["Al", 0.0594, 0.6, 0.8854], ["Sn", 0.4926, 0.76, 0.9386], ["O", 0.3589, 0.0994, 0.8035], ["Sn", 0.9712, 0.8007, 0.9351], ["O", 0.0042, 0.3513, 0.8436], ["O", 0.0745, 0.751, 0.6906], ["O", 0.8265, 0.6573, 0.965], ["Al", 0.8896, 0.6941, 0.8432], ["O", 0.4934, 0.1658, 0.6834], ["O", 0.5057, 0.5135, 0.629], ["Al", 0.8024, 0.8874, 0.8044], ["O", 0.2229, 0.5211, 0.6905], ["O", 0.7888, 0.5172, 0.7635], ["O", 0.0431, 0.0179, 0.7498], ["Al", 0.4963, 0.2093, 0.7222], ["O", 0.1702, 0.8412, 0.6306], ["O", 0.1705, 0.3127, 0.9624], ["O", 0.0031, 0.5209, 0.6305], ["O", 0.1688, 0.2398, 0.8988], ["Al", 0.2452, 0.9484, 0.8312], ["Sn", 0.6882, 0.8048, 0.7082], ["Sn", 0.3733, 0.5416, 0.654], ["O", 0.1962, 0.0323, 0.6786], ["O", 0.4955, 0.0103, 0.63], ["Sn", 0.529, 0.6331, 0.8287], ["O", 0.3208, 0.7684, 0.7493], ["Sn", 0.6415, 0.4867, 0.937], ["O", 0.5422, 0.3391, 0.8504], ["O", 0.8326, 0.1712, 0.628], ["O", 0.4003, 0.9239, 0.8465], ["Sn", 0.2166, 0.6962, 0.7098], ["O", 0.3229, 0.1513, 0.6299], ["O", 0.5049, 0.7246, 0.8661], ["O", 0.678, 0.3444, 0.9644], ["O", 0.9872, 0.4841, 0.9637], ["O", 0.4595, 0.3501, 0.7376], ["O", 0.6937, 0.9108, 0.8311], ["O", 0.1762, 0.302, 0.7979], ["O", 0.8203, 0.1495, 0.9648], ["Sn", 0.7049, 0.083, 0.7617], ["O", 0.9105, 0.5535, 0.8626], ["Sn", 0.2744, 0.2475, 0.9353], ["O", 0.3602, 0.8475, 0.6848], ["Sn", 0.9772, 0.6769, 0.785], ["O", 0.1628, 0.3311, 0.7323], ["O", 0.8209, 0.5395, 0.6771], ["Sn", 0.8291, 0.0277, 0.6546], ["O", 0.7882, 0.6469, 0.9112], ["O", 0.4435, 0.585, 0.7511], ["O", 0.029, 0.5134, 0.8002], ["O", 0.6846, 0.3505, 0.7146], ["O", 0.8177, 0.5545, 0.8155], ["Al", 0.3724, 0.775, 0.871], ["Sn", 0.8619, 0.3287, 0.9365], ["O", 0.7298, 0.3681, 0.9117], ["Sn", 0.8495, 0.5591, 0.7207], ["O", 0.8555, 0.0488, 0.7852], ["Sn", 0.3651, 0.4523, 0.7166], ["O", 0.9632, 0.9778, 0.9622], ["O", 0.0043, 0.0284, 0.6302], ["O", 0.9695, 0.0867, 0.8587], ["O", 0.2958, 0.032, 0.732], ["O", 0.1855, 0.8329, 0.7983], ["O", 0.0208, 0.4361, 0.9037], ["O", 0.8922, 0.8698, 0.6942], ["O", 0.4591, 0.0563, 0.9021], ["O", 0.0196, 0.1703, 0.6798], ["Sn", 0.0046, 0.2601, 0.8817], ["O", 0.5036, 0.6318, 0.6908], ["Sn", 0.1816, 0.1828, 0.6547], ["Sn", 0.1868, 0.4867, 0.8202], ["O", 0.0193, 0.5137, 0.7218], ["O", 0.1508, 0.8397, 0.9634], ["O", 0.2612, 0.1071, 0.8516], ["O", 0.375, 0.6538, 0.8044]]}, "definitions": "The barrier for holes is the channel's valence edge less the insulator's, and that for electrons is the insulator's conduction edge less the channel's. By our own rule, the glass's valence edge passes over one filled level for every 20 anions, which in oxides usually puts it 0.2 to 0.7 eV under the highest, and with nitrogen can put it further. Its conduction edge passes over up to as many empty levels that are spread over fewer than ten atoms.", "run_times": ["r²SCAN and HSE06 on the channel's crystal (8 atoms): 8 s on 16 vCPUs (Intel Xeon).", "melt, quench and vibrations of the glass with PET-MAD, 6 runs (116 atoms): 1,803 to 2,078 s each on 4 vCPUs (AMD EPYC).", "r²SCAN relaxation of the glass in the DFT code, 6 runs (116 atoms): 131 to 1,586 s each on 16 vCPUs (AMD EPYC, Intel Xeon).", "levels of the glass in the DFT code, once with HSE06 and twice with dielectric-dependent PBE0, 6 runs (116 atoms): 427 to 1,094 s each on 16 vCPUs (AMD EPYC, Intel Xeon).", "melt and quench of the insulator on the channel with PET-MAD, 10 runs (296 atoms): 557 to 1,936 s each on 16 vCPUs (AMD EPYC, Intel Xeon).", "r²SCAN relaxation of the stack in the DFT code, 10 runs (392 atoms): 195 to 640 s each on 16 vCPUs (AMD EPYC, Intel Xeon)."]}